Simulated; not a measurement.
{"material": "HfMo2", "structure_type": "space group Fd-3m", "space_group": "Fd-3m (227)", "method": "Plane-wave PAW DFT, on a perfect, fully ordered crystal. r²SCAN, PBEsol and RPBE each relaxed it at 0 K within its space group, and searched its primitive cell for a lower electronic or magnetic state. Each keeps its own lattice. The main method is r²SCAN, whose lattice and moments any further method takes, with no such search. Spin–orbit coupling is left out unless it's named. Each film or square line is a flawless single crystal at 295 K, with the bulk's bands, and with walls that are assumed to scatter every electron diffusely. Grain boundaries, liners, surface states and confinement are left out, so the narrowest widths only show that model's limit. It's solved in the relaxation-time approximation, in which each state takes the transport time of the nearest patch of the Fermi surface in the bulk's full Boltzmann solution for scattering by phonons. A mean is over 192 evenly spread orientations, as for long grains in series.", "lab_check": "This model passed its lab check on elemental metals' films. With diffuse faces the main method differed from 16 measured rises in resistivity of thin single-crystal films, of 6 elemental metals and nearly all from one laboratory, by 39% on average (12 too low), where our limit for passing is 50%, and gave about half of the one magnet's. It differed from 12 less certain values by a factor of 1.5 on average. An earlier study of this model missed a stricter limit on more films. Lines are unchecked. No compound has a firm check.", "conventional_cell_by_method": {"r²SCAN": {"a_A": 7.5479}, "PBEsol": {"a_A": 7.494}, "RPBE": {"a_A": 7.6147}}, "primitive_cell_in_r²SCAN": {"vectors_A": [[0.0, 3.7739, 3.7739], [3.7739, 0.0, 3.7739], [3.7739, 3.7739, 0.0]], "fractional_sites": [["Hf", 0.75, 0.75, 0.75], ["Hf", 0.5, 0.5, 0.5], ["Mo", 0.125, 0.125, 0.125], ["Mo", 0.125, 0.125, 0.625], ["Mo", 0.125, 0.625, 0.125], ["Mo", 0.625, 0.125, 0.125]]}, "largest_difference_from_a_fuller_solution_on_the_Cartesian_axes_at_5_to_20_nm_percent": {"r²SCAN": 0.2, "PBEsol": 0.2, "RPBE": 0.1, "r²SCAN with spin–orbit coupling": 0.2}, "widths_nm": [2, 3, 4, 5, 7, 10, 15, 20, 30, 50], "mean_resistivity_uohm_cm": {"r²SCAN": {"bulk": 11.9, "film": [37.9, 30.2, 26.0, 23.4, 20.3, 17.8, 15.8, 14.8, 13.8, 13.0], "line": [70.6, 51.3, 41.6, 35.7, 28.9, 23.7, 19.6, 17.6, 15.6, 14.1]}, "PBEsol": {"bulk": 11.8, "film": [36.6, 29.2, 25.2, 22.7, 19.7, 17.4, 15.5, 14.5, 13.5, 12.8], "line": [67.6, 49.3, 40.0, 34.3, 27.9, 22.9, 19.1, 17.2, 15.3, 13.8]}, "RPBE": {"bulk": 12.7, "film": [39.1, 31.2, 27.0, 24.3, 21.2, 18.7, 16.6, 15.6, 14.6, 13.8], "line": [72.0, 52.5, 42.7, 36.7, 29.8, 24.6, 20.5, 18.4, 16.4, 14.9]}, "r²SCAN with spin–orbit coupling": {"bulk": 12.1, "film": [38.2, 30.4, 26.2, 23.6, 20.5, 18.0, 16.0, 15.0, 13.9, 13.1], "line": [71.0, 51.7, 41.9, 35.9, 29.1, 23.9, 19.8, 17.8, 15.8, 14.2]}}, "least_and_most_of_the_orientations_tried_in_r²SCAN_uohm_cm": {"film": {"5 nm": [21.6, 25.4], "10 nm": [17.0, 18.8], "20 nm": [14.5, 15.2]}, "line": {"5 nm": [32.4, 38.0], "10 nm": [22.5, 25.0], "20 nm": [17.2, 18.3]}}, "by_top_face_in_r²SCAN_uohm_cm": {"(001), with the current along [110]": {"film": {"5 nm": 22.9, "10 nm": 17.9, "20 nm": 14.9}, "line": {"5 nm": 32.4, "10 nm": 22.5, "20 nm": 17.2}}, "(001), with the current at right angles to [110]": {"film": {"5 nm": 22.9, "10 nm": 17.9, "20 nm": 14.9}, "line": {"5 nm": 32.4, "10 nm": 22.5, "20 nm": 17.2}}, "(110), with the current along [1-10]": {"film": {"5 nm": 22.2, "10 nm": 17.2, "20 nm": 14.5}, "line": {"5 nm": 32.4, "10 nm": 22.5, "20 nm": 17.2}}, "(110), with the current at right angles to [1-10]": {"film": {"5 nm": 25.4, "10 nm": 18.8, "20 nm": 15.2}, "line": {"5 nm": 38.0, "10 nm": 25.0, "20 nm": 18.3}}, "(111), with the current along [10-1]": {"film": {"5 nm": 21.6, "10 nm": 17.0, "20 nm": 14.5}, "line": {"5 nm": 32.5, "10 nm": 22.5, "20 nm": 17.2}}, "(111), with the current at right angles to [10-1]": {"film": {"5 nm": 21.6, "10 nm": 17.0, "20 nm": 14.5}, "line": {"5 nm": 36.1, "10 nm": 23.8, "20 nm": 17.6}}}, "mean_resistivity_of_a_10_nm_line": {"range_across_methods_as_percent_of_their_mean": 6.9, "over_copper's_in_the_same_functional": {"r²SCAN": 2.92, "PBEsol": 2.86, "RPBE": 2.83, "r²SCAN with spin–orbit coupling": 2.94}}, "mean_resistivity_of_a_5_nm_line": {"range_across_methods_as_percent_of_their_mean": 6.6, "over_copper's_in_the_same_functional": {"r²SCAN": 2.46, "PBEsol": 2.39, "RPBE": 2.38, "r²SCAN with spin–orbit coupling": 2.48}}, "run_times": ["r²SCAN relaxation of the crystal, with a search for lower electronic states, in the DFT code (6 atoms): 57 s on 32 vCPUs (AMD EPYC 9755).", "PBEsol relaxation of the crystal, with a search for lower electronic states, in the DFT code (6 atoms): 124 s on 32 vCPUs (Intel Xeon).", "RPBE relaxation of the crystal, with a search for lower electronic states, in the DFT code (6 atoms): 32 s on 32 vCPUs (AMD EPYC 9755).", "r²SCAN phonons and phonon-limited resistivity, in the DFT code (6 atoms): 70 s on one H100.", "PBEsol phonons and phonon-limited resistivity, in the DFT code (6 atoms): 57 s on one H100.", "RPBE phonons and phonon-limited resistivity, in the DFT code (6 atoms): 258 s on 32 vCPUs (AMD EPYC).", "r²SCAN with spin–orbit coupling phonons and phonon-limited resistivity, in the DFT code (6 atoms): 5,839 s on 32 vCPUs (Intel Xeon)."]}